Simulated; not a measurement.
{"formula": "RbFe(SO4)2", "space_group": "C2/m", "property": "electric field gradients and quadrupole couplings", "method": {"name": "r²SCAN+U (U = 2.5 eV on Fe)", "program": "dft", "known_error": "In our tests on 74 crystals, none a known magnet or with a U, 83 quadrupole couplings lay typically 10% from the measured ones, but small ones can be far off, and in four salts with nearly degenerate d orbitals Fe's Mössbauer splittings were mostly 1.6 to 3 times too large."}, "notes": ["The gradients are for atoms at rest. Vzz is the tensor's principal value of largest size. A coupling is the size of eQVzz/h, for the isotope's tabulated quadrupole moment Q (Stone, IAEA, INDC(NDS)-0833, 2021). A site's number counts its element's sites in the structure's order.", "The gradients are those of the magnetic state, whose order, uneven filling of the orbitals or slight distortion can give a site a gradient or an asymmetry that the structure's symmetry forbids. Where it makes a site's atoms differ, the largest is given. An NQR line leaves out the hyperfine field of that order, which would split it.", "The remaining notes are on the crystal's structure and ground state.", "In our tests on oxides, the gap in r²SCAN with a U missed measured ones by 0.5 eV on average, and was about as often too wide as too narrow.", "r²SCAN+U can choose the wrong magnetic order, or give one to a crystal that really has none."], "structure": {"cell": {"a": 8.207, "b": 5.2, "c": 8.224, "beta": 95.89}, "sites": [["Rb", "2a", 0, 0, 0], ["Fe", "2c", 0, 0, 0.5], ["S", "4i", 0.3735, 0, 0.6933], ["O", "4i", 0.2391, 0, 0.559], ["O", "4i", 0.3178, 0, 0.8548], ["O", "8j", 0.0228, 0.2682, 0.326]], "relaxed_in": "r²SCAN+U (U = 2.5 eV on Fe)", "starting_structure": "a calculated one from the Alexandria database"}, "values": {"sites": {"Rb": {"Vzz_1e21_V_per_m2": -3.4, "asymmetry": 0.44, "Vzz_axis": "at 38° to its shortest bond (to O)", "isotope": "87Rb", "quadrupole_coupling_size_MHz": 11.0, "highest_NQR_line_MHz": 5.67}, "Fe": {"Vzz_1e21_V_per_m2": 1.66, "asymmetry": 0.32}, "S": {"Vzz_1e21_V_per_m2": -2.83, "asymmetry": 0.2, "isotope": "33S", "quadrupole_coupling_size_MHz": 4.75, "highest_NQR_line_MHz": 2.39}, "O1": {"Vzz_1e21_V_per_m2": 14.6, "asymmetry": 0.15, "isotope": "17O", "quadrupole_coupling_size_MHz": 9.02, "highest_NQR_line_MHz": 2.7}, "O2": {"Vzz_1e21_V_per_m2": 12.7, "asymmetry": 0.04, "isotope": "17O", "quadrupole_coupling_size_MHz": 7.89, "highest_NQR_line_MHz": 2.37}, "O3": {"Vzz_1e21_V_per_m2": 14.3, "asymmetry": 0.18, "isotope": "17O", "quadrupole_coupling_size_MHz": 8.85, "highest_NQR_line_MHz": 2.64}}}, "ground_state": {"method": "r²SCAN+U", "program": "dft", "energy_above_hull_meV_per_atom": 0, "magnetic_order": "antiferromagnetic"}, "run_times": {"this_property": ["r²SCAN+U single point with electric field gradients (24 atoms, 128 k-points, spin-polarised): 35 s on 16 vCPUs (Intel Xeon)."]}}